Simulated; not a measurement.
{"formula": "Mo3Cr2MnB4", "space_group": "Amm2", "property": "surface energy and work function", "of": {"face": "(0 1 1)", "terminations": ["Cr, with B at 0.62 Å beneath it as cut", "B, with Mn at 0.33 Å beneath it as cut"]}, "method": {"name": "r²SCAN on a slab", "program": "dft", "known_error": "In our r²SCAN tests on four faces of Fe and Ni, work functions were 0.25 to 1.0 eV too low, and Fe's mean surface energy matched measurement; other magnets' are untested."}, "notes": ["The slab was started in the crystal's magnetic order, and no other was tried at the face.", "The surface stress is rough: in our test on one face of a metal, it went from 0.8 to 1.9 N/m with the mesh and the thickness.", "The moments are sizes, for each element's outermost atoms, however deep those lie. Each is within a sphere whose radius is about 0.4 of its atom's shortest bond, so a change in that bond at the face changes the value by that alone.", "The slab's two sides differ, so its energy and stress are their means, and any pair of numbers is in the order of the terminations.", "The slab is bare and stoichiometric. A learned potential (PET-OMat) chose its cut and starting positions, from which r²SCAN relaxed it, with its middle held. A reconstruction may have been missed, and no other thickness was tried.", "The remaining notes are on the crystal's structure and ground state.", "r²SCAN puts the magnetic metals Cr, Fe and Co too low in energy beside many of their compounds, so one that has been made can seem unstable, most of all where that element is among its competing phases.", "r²SCAN can give a metal moments that are too large, or that the real one lacks, and can choose the wrong order."], "values": {"mean_surface_energy_J_per_m2": 2.93, "work_function_eV": [4.1, 4.75], "mean_tensile_surface_stress_averaged_over_directions_N_per_m": 3.1, "outer_atoms_move_out_from_slab_middle_A": [{"Cr": 0.2}, {"B": -0.18}], "moment_within_spheres_of_topmost_atoms_μB": [{"Cr": 3.31, "Mn": 2.75}, {"Cr": 0.73, "Mn": 3.07}], "their_moment_within_spheres_in_the_crystal_μB": [{"Cr": 0.32, "Mn": 2.79}, {"Cr": 0.32, "Mn": 2.79}]}, "structure": {"cell": {"a": 3.097, "b": 8.17, "c": 8.089}, "sites": [["Mo", "2a", 0, 0, 0], ["Mo", "4d", 0, 0.1778, 0.3254], ["Cr", "4e", 0.5, 0.2487, 0.5749], ["Mn", "2a", 0, 0, 0.6487], ["B", "2b", 0.5, 0, 0.2115], ["B", "2b", 0.5, 0, 0.4461], ["B", "4e", 0.5, 0.1124, 0.8188]], "relaxed_in": "r²SCAN", "starting_structure": "a calculated one, made by putting other elements into a structure from the Materials Project or the Crystallography Open Database and relaxing it with the learned potential PET-OMat", "slab": {"atoms": 40, "thickness_A": 11.5, "surface_cell": {"a": 3.1, "b": 11.5, "gamma": 90.0}}}, "ground_state": {"method": "r²SCAN", "program": "dft", "energy_above_hull_meV_per_atom": 59, "magnetic_order": "antiferromagnetic"}, "notes_on_the_results": {"notes": ["The cut breaks 11.2 Cr–B (2.28 to 2.36 Å), 11.2 Cr–Mn (2.62 Å), 11.2 Mn–B (2.27 Å), 11.2 Mo–B (2.32 Å), 11.2 Mo–Cr (2.61 Å), 11.2 Mo–Mn (2.84 to 3.00 Å), 5.6 B–B (1.84 Å) and 5.6 Mo–Mo (2.99 Å) bonds per nm², for the two new faces together.", "Another cut of this face gives 3.25 J/m², as the mean of its two sides."]}, "run_times": {"this_property": ["The learned potential PET-OMat, first guess at the structure, which DFT may not use (20 atoms): 8 s on 4 vCPUs (AMD EPYC).", "The learned potential PET-OMat, screening and relaxations of candidate slabs, 4 runs: from 49 s (at most 96 atoms, 1 face) to 2.9 min (at most 96 atoms, 8 faces) on 16 vCPUs (AMD EPYC), summing to 8.2 min.", "r²SCAN relaxation in a fixed cell, 7 runs (spin-polarised, cell with vacuum): from 3.2 min (40 atoms, 48 k-points, 5 steps) to 19 min (80 atoms, 30 k-points, 6 steps) on 16 vCPUs, summing to 68 min.", "r²SCAN single point, 2 runs (120 atoms, 35 k-points, spin-polarised, cell with vacuum): 9.8 to 16 min each on 32 vCPUs (Intel Xeon).", "r²SCAN single point, 9 runs (spin-polarised): from 32 s (20 atoms, 1,008 k-points) to 7.2 min (40 atoms, 126 k-points, cell with vacuum) on 16 vCPUs, summing to 33 min.", "Together these used 43 vCPU-hours.", "These runs were for 7 cuts of its faces together."]}}